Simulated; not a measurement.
{"fragment": "cyclo[C(CH3)CH2CH2CH2CH]", "formula": "C6H10", "face": "D0₂₃-ZrAl₃(110)", "about": "Part of a network of reactions for the thermal atomic layer deposition of ZrAl3 on itself. The slab was cut from the crystal at rev-vdW-DF2's lattice (a = 4.007, c = 17.296 Å), and is 8.6 Å thick, with its lowest 57% of atoms held and Al outermost. In rev-vdW-DF2 it had the lowest surface energy of 26 endings of 5 low-index faces that aren't polar, each in its smallest cell, at chemical potentials midway between those of the film's equilibria with its two neighbouring solids. In rev-vdW-DF2's tests of this slab with Cl, CO and an adatom, a finer k-mesh than the energies' moved an energy of adsorption by up to 0.03 eV (1.9%), a wider cell (where the site was the same) by 0.01 eV (0.7%), and more held layers by 0.05 eV (3.6%), where the percentages are of those energies' mean size. The film is taken to be this form of the crystal, though it may grow in another, or be amorphous.", "method": "Plane-wave PAW DFT. rev-vdW-DF2 made the structures and vibrations, from starts that learned potentials proposed, and r²SCAN+rVV10, optB88-vdW and RPBE are single points on those structures. optB88-vdW is close kin to rev-vdW-DF2, so their agreement shows little, and RPBE has no dispersion, so it binds large fragments too weakly. A star marks what is adsorbed. Each fragment is alone in its cell on a clean face, where a film that grows is crowded and rough. Energies are electronic, with no zero-point energy unless they say so. The slab is Al66Zr18, with its lowest 48 atoms held, in a cell of 1.47 nm² by 27.5 Å, with a dipole correction. Its k-mesh is 2×2 shifted for structures and 3×3 shifted for energies, which are extrapolated from a Gaussian smearing of 0.2 eV. Each energy had a search for lower electronic states. rev-vdW-DF2's also tested for a magnet, and the other methods have spin only where it found one. Free molecules and solids were relaxed in rev-vdW-DF2 too, in cells and meshes of their own, and each method has one cutoff for them and the slab. Atoms count as bonded within 1.22 times the sum of their covalent radii plus 0.1 Å, and hollows of different stacking aren't told apart. Wavenumbers are with the slab held still, so by the reduced mass the stretch of a bond to one of its atoms is too low, by up to about half where that atom is much the lighter.", "search": "The learned potential PET-MAD relaxed 112 starts, which were made by docking it at random sites. It then tried 96 changes to the lowest. Another learned potential relaxed 144 more starts. DFT relaxed 5 of the proposed structures.", "known_errors": ["Against 9 binding energies of H, O and small molecules on Ru, Rh and Ir, derived from measurements, the mean absolute error was 0.33 eV (29% of the mean size) in rev-vdW-DF2, 0.49 (43%) in r²SCAN+rVV10, 0.33 (29%) in optB88-vdW and 0.29 (25%) in RPBE. In rev-vdW-DF2, all of them were too strong. RPBE's error is mostly that of NH₃ and two alkanes, which it binds too weakly or not at all. In rev-vdW-DF2, 7 differences between them of over 0.2 eV (0.61 on average) were 25% off, and 100% had the right sign. So rev-vdW-DF2 missed our pass mark (0.2 eV and 25%, with differences under 50% off and 85% right in sign). Trends between faces are barely tested. No measured case had a halogen, a precursor or a large ligand, or was on Mo or a compound.", "A random 75 early fragments were searched again, about three times as hard and from another seed. In rev-vdW-DF2 that found a state over 0.1 eV lower (3% of a mean formation energy) in 6 of them, by at most 0.8 eV. The larger ones among them had had about 50 to 65 starts on PET-MAD, where later ones have 112."], "adsorption_energy_eV": {"reaction": "cyclo[C(CH3)CH2CH2CH2CH](g) → cyclo[C(CH3)CH2CH2CH2CH]*", "rev-vdW-DF2": -0.9, "r²SCAN+rVV10": -0.85, "optB88-vdW": -0.98, "RPBE": 0.15, "range": "1.13 eV, 157% of their mean size (0.13 eV without RPBE)", "signs": "differ, but only by RPBE's"}, "formation_energy_eV": {"reaction": "6 CH4(g) → cyclo[C(CH3)CH2CH2CH2CH]* + 7 H2(g)", "rev-vdW-DF2": 4.35, "r²SCAN+rVV10": 5.09, "optB88-vdW": 4.26, "RPBE": 6.13, "range": "1.87 eV, 38% of their mean size (0.83 eV without RPBE)", "signs": "agree"}, "desorption": {"about": "Whole, by detailed balance with an ideal gas, assuming that every collision sticks with no barrier, on 15 sites a nm². It may react sooner. The adsorbate's atoms vibrate harmonically on a rigid slab, with imaginary modes and those under 50 cm⁻¹ raised to that, which understates the entropy of what is loosely bound.", "°C": [200, 300, 400], "rev-vdW-DF2_zero_point_change_on_adsorbing_eV": -0.01, "free_energy_of_adsorption_at_10_Pa_eV": {"rev-vdW-DF2": [0.46, 0.74, 1.01], "r²SCAN+rVV10": [0.5, 0.78, 1.05], "optB88-vdW": [0.37, 0.65, 0.92]}, "log10_rate_constant_per_s": {"rev-vdW-DF2": [8.8, 10.4, 11.5], "r²SCAN+rVV10": [9.2, 10.7, 11.8], "optB88-vdW": [7.9, 9.6, 10.8], "range": [1.3, 1.1, 1.0]}, "unbound_at_this_structure_or_too_weakly_bound_for_a_rate_in": ["RPBE"]}, "in_rev-vdW-DF2": {"bonded": "C to 1 Al (×2)", "bonds_to_the_slab_Å": {"C5–Al(s)": [2.04], "C6–Al(s)": [2.02]}, "own_bonds_Å": {"C1–C5": 1.53, "C5–C6": 1.56, "C6–C8": 1.55, "C8–C11": 1.53, "C5–C14": 1.54, "C11–C14": 1.53}, "bader_charge_e": -1.35, "bader_charges_e": {"C1": 0.02, "C5": -0.56, "C6": -0.63, "C8": 0.03, "C11": 0.03, "C14": 0.03}, "work_function_eV": {"clean": 4.21, "with_it": 4.3}, "largest_move_of_a_slab_atom_Å": 0.26, "wavenumbers_cm-1": "43 60 106 147 169 202 267 276 308 412 509 550 606 783 819 844 880 893 962 965 1001 1013 1044 1061 1117 1128 1156 1210 1215 1266 1277 1282 1345 1419 1422 1424 1430 1444 2860 2869 2872 2880 2909 2921 2933 2936 2962 2976", "poses_and_their_eV_above_it_on_the_structures_mesh": [["C to 1 Al (×2)", 0.0], ["no bond to the slab", 0.16], ["no bond to the slab", 0.17]], "structure_Å": "C1 0.00 0.00 2.64; H2 -0.89 0.24 2.03; H3 0.62 0.91 2.67; H4 -0.36 -0.20 3.67; C5 0.76 -1.21 2.10; C6 -0.13 -2.50 2.07; H7 -1.07 -2.30 2.63; C8 0.68 -3.61 2.79; H9 0.31 -3.75 3.82; H10 0.62 -4.60 2.30; C11 2.13 -3.09 2.83; H12 2.73 -3.56 3.62; H13 2.63 -3.30 1.87; C14 1.96 -1.58 3.01; H15 1.70 -1.36 4.06; H16 2.88 -1.02 2.78; Al(s) 1.43 -0.79 0.22; Al(s) -0.73 -3.00 0.22"}, "run_times": ["a search for a fragment's poses with the learned potential PET-MAD (100 atoms): 463 s on 16 vCPUs (AMD EPYC).", "relaxations with a learned potential, and not DFT (100 atoms): 26 s on one shared H100.", "rev-vdW-DF2 relaxation of a slab, 6 runs (84 to 100 atoms): 34 to 631 s each on 16 vCPUs (AMD EPYC, Intel Xeon).", "rev-vdW-DF2 single point on a slab, with a search for lower electronic states, 3 runs (84 to 100 atoms): 20 to 343 s each on 16 vCPUs (AMD EPYC).", "r²SCAN+rVV10 single point on a slab, with a search for lower electronic states, 2 runs (84 to 100 atoms): 112 to 294 s each on 16 vCPUs (AMD EPYC, Intel Xeon).", "optB88-vdW single point on a slab, with a search for lower electronic states, 2 runs (84 to 100 atoms): 64 to 71 s each on 16 vCPUs (AMD EPYC).", "RPBE single point on a slab, with a search for lower electronic states, 2 runs (84 to 100 atoms): 30 to 76 s each on 16 vCPUs (AMD EPYC, Intel Xeon).", "rev-vdW-DF2 force constants of an adsorbate by finite differences in the DFT code, 3 runs (100 atoms): 781 to 1,198 s each on 16 vCPUs (AMD EPYC, Intel Xeon)."]}